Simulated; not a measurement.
{"formula": "K2LiSbBr6", "space_group": "R-3", "property": "orbital make-up of the electronic states", "method": {"name": "r²SCAN+rVV10, with Löwdin's projections of the states", "program": "our DFT code", "known_error": "In our tests on 61 crystals, our DFT code and VASP agreed within 0.05 eV on a centre and 1 point on a share nine times in ten, but another choice of orbitals often changes a share by 10 to 60% of itself, and typically moves a centre by 0.1 eV, or by 0.3 for an early metal's d and 0.7 for a metal's p."}, "notes": ["Our DFT code projects the states on free atoms' orbitals, made orthogonal by Löwdin's method, and our own script averages over energy, so counts and shares are approximate.", "A shell's centre is the mean energy of the middle 80% of its filled states, over all its element's atoms, and its marks are the means around their 10% and 90% points. Its count includes its share of the bonds, so a formally empty shell has one too.", "Energies are from the valence-band top, and states are counted down to −17 eV. A shell may have gaps between its marks, so its centre is a mean and needn't be a level. Weight in a distant band can pull a mark far out, and the centre too.", "The shares of the highest filled and the lowest empty state are means over any states that are degenerate with them. Those within 0.3 eV can differ, since a flatter band nearby can outweigh that state.", "The rest of the states lies in shells that aren't named, such as most elements' outer s, or in no orbital, as between the atoms. Most metals' empty p shells aren't projected on, so their neighbours' counts and shares take in part of that weight.", "These states are calculated without spin–orbit coupling, which would split Br 4p and Sb 5p.", "The remaining notes are on the crystal's structure and ground state.", "The gap of a halide in r²SCAN+rVV10 is typically 25 to 35% too narrow, by our tests.", "With spin–orbit coupling a gap in r²SCAN+rVV10 is usually too narrow, so it needn't be nearer the real one than the gap without."], "structure": {"cell": {"a": 7.693, "c": 18.144}, "sites": [["K", "6c", 0, 0, 0.2382], ["Li", "3a", 0, 0, 0], ["Sb", "3b", 0, 0, 0.5], ["Br", "18f", 0.0042, 0.423, 0.7481]], "relaxed_in": "r²SCAN+rVV10", "starting_structure": "a calculated one from the Alexandria database"}, "values": {"filled_shells": {"K 3p": {"electrons_per_atom": 6.0, "centre_eV": -12.7, "lower_mark_eV": -12.7, "upper_mark_eV": -12.7}, "Sb 5s": {"electrons_per_atom": 2.0, "centre_eV": -7.46, "lower_mark_eV": -11.4, "upper_mark_eV": -0.2}, "Sb 5p": {"electrons_per_atom": 2.1, "centre_eV": null, "lower_mark_eV": null, "upper_mark_eV": -3.1}, "Br 4p": {"electrons_per_atom": 5.5, "centre_eV": -1.89, "lower_mark_eV": -3.6, "upper_mark_eV": -0.9}}, "shares_within_0.3_eV_of_the_valence_band_top_percent": {"Br 4p": 79, "Sb 5s": 19, "the rest": 2}, "shares_within_0.3_eV_of_the_conduction_band_bottom_percent": {"Sb 5p": 59, "Br 4p": 24, "the rest": 17}, "shares_of_the_highest_filled_state_percent": {"Br 4p": 79, "Sb 5s": 20, "the rest": 1}, "shares_of_the_lowest_empty_state_percent": {"Sb 5p": 59, "Br 4p": 19, "the rest": 22}}, "ground_state": {"method": "r²SCAN+rVV10", "program": "our DFT code", "energy_above_hull_meV_per_atom": 30, "magnetic_order": "none"}, "notes_on_the_results": {"notes": ["Part of Sb 5p lies far down, among the s bands, which pull its lower mark down to −13.0 eV, and can pull its centre too, which comes out at −4.61 eV, so neither is given as a value.", "The highest energy at which K 3p holds most of the states is −12.65 eV, and the next band begins 3.85 eV above that.", "The remaining notes are on the crystal's structure and ground state.", "The crystal's relaxation began in space group R3 with 10 atoms in the primitive cell, and ended within 0.03 Å of the higher symmetry of space group R-3."]}, "run_times": {"this_property": ["Our DFT code, r²SCAN+rVV10 single point with density of states (10 atoms, 4×4×4 k-mesh, 9×9×9 k-mesh for the density of states): 52 s on 16 vCPUs (Intel Xeon)."]}}